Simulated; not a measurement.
{"formula": "Na3Li(NO3)4", "space_group": "R32", "property": "band gap", "method": {"name": "HSE06, without phonons or spin–orbit coupling, but for the values that name the coupling", "program": "dft", "known_error": "In our tests on crystals other than halides to which it gave 4 to 6 eV, HSE06 missed 14 measured band gaps by 0.4 eV on average, nearly always too narrow, and 28 edges of absorption by as much, either way."}, "notes": ["The nitrate ion also absorbs light near 4.1 eV, by an excitation within the ion, which a band gap leaves out (in water at 303 nm: Holliman et al., 2017, Sci. Rep. 7, 11105).", "HSE06's band edges were sought on its k-mesh, at points where the ground state's bands lie at or near their edges, and where its own levels pointed to a narrower gap. So a place that symmetry doesn't fix is usually taken from those bands, and is only rough.", "Coordinates of k are in the reciprocal axes of the conventional cell."], "values": {"band_gap_eV": 5.02, "gap_type": "indirect", "valence_top_at": "near k = (0.4, 0.36, 0.03)", "conduction_bottom_at": "zone-boundary point k = (0, 1, 0.5)", "least_direct_gap_eV": 5.06, "least_direct_gap_at": "zone-boundary point k = (0, 1, 0.5)", "band_gap_with_spin_orbit_eV": 5.02}, "structure": {"cell": {"a": 10.077, "c": 8.317}, "sites": [["Na", "9d", 0.5102, 0, 0], ["Li", "3a", 0, 0, 0], ["N", "3b", 0, 0, 0.5], ["N", "9e", 0.4879, 0, 0.5], ["O", "9e", 0.6112, 0, 0.5], ["O", "9e", 0.8761, 0, 0.5], ["O", "18f", 0.0301, 0.2085, 0.836]], "relaxed_in": "r²SCAN", "starting_structure": "a calculated one from the Alexandria database"}, "ground_state": {"method": "r²SCAN", "program": "dft", "energy_above_hull_meV_per_atom": 36, "band_gap_eV": 3.53, "magnetic_order": "none"}, "notes_on_the_results": {"notes": ["Spin–orbit coupling doesn't change the gap in r²SCAN on this structure, and so is taken not to change HSE06's."]}, "run_times": {"this_property": ["HSE06 single point with band energies (20 atoms, 3×3×3 k-mesh, bands at 4 k-points): 35 s on 16 vCPUs (Intel Xeon).", "r²SCAN+SOC single point with band energies (20 atoms, 54 k-points, with a search for the band edges over many further k-points): 48 s on 16 vCPUs (Intel Xeon).", "Together these used 22 vCPU-minutes.", "Of these, the runs added for a study of the band edges with spin–orbit coupling (methods run: r²SCAN+SOC) used 13 vCPU-minutes.", "A calculation may also rest on runs that weren't added for it."]}}